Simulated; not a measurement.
{"formula": "Mg2Sn", "space_group": "Fm-3m", "property": "the elastic constants, and the bulk, shear and Young's moduli", "method": {"name": "small strains, starting from the crystal as relaxed in r²SCAN+rVV10", "program": "our DFT code", "run_in": "r²SCAN+rVV10", "as_run": ["Our DFT code strained the relaxed crystal, in r²SCAN+rVV10."], "in_general": "The cell is strained slightly along each independent direction, its atoms are relaxed, and the elastic constants are read from the stresses, in the ground state's own method and magnetic order. The moduli are Hill's means for a dense polycrystal at 0 K. They say how a perfect crystal gives at first, and nothing of when it yields or breaks. Our DFT code, VASP or ABINIT gives the forces and stresses, and our own scripts fit the constants to them. Outside our DFT code they also relax the atoms, and they correct VASP's stress for its cutoff."}, "notes": ["Our DFT code strained the relaxed crystal, in r²SCAN+rVV10."], "structure": {"cell": {"a": 6.741}, "sites": [["Mg", "8c", 0.25, 0.25, 0.25], ["Sn", "4a", 0, 0, 0]], "relaxed_in": "r²SCAN+rVV10", "starting_structure": "a measured one from the Crystallography Open Database"}, "values": {"bulk_modulus_in_GPa": 47, "shear_modulus_in_GPa": 37, "Young's_modulus_in_GPa": 88}, "notes_on_the_results": {"notes": ["Elastic constants in GPa (atoms relaxed under strains of about 1%): C₁₁ = 89.7, C₁₂ = 25.8, C₄₄ = 40.6.", "A polycrystal, by Hill's mean: bulk modulus 47.1 GPa, shear modulus 36.9 GPa, Young's modulus 87.8 GPa, Poisson's ratio 0.19."]}, "run_times": {"this_calculation": ["Our DFT code, r²SCAN+rVV10 relaxation in a fixed cell for the elastic constants, 2 runs (3 atoms, 16×16×16 k-mesh, 3 steps): 11 to 12 s each on 16 vCPUs (AMD EPYC)."]}}